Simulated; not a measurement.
{"formula": "Si2BAs", "space_group": "I-42d", "property": "vacancy", "of": {"defect": "B vacancy", "charge": 0}, "method": {"name": "r²SCAN supercell, relaxed in a fixed cell", "program": "dft", "known_error": "In 25 pure metals the vacancy's energy was 0.3 eV from the measured one on average and up to 1.1 eV off, and five vacancies other than O's in compounds with a gap were 0.2 to 1.1 eV too low; no alloy or metallic compound was checked, and of magnetic compounds only two oxides, whose O vacancies were 0.3 and 0.9 eV too high."}, "notes": ["It is in a supercell of 64 atoms that repeats every 10.2 Å.", "In the compound the chemical potential of B is at most its element's, and wherever it is lower, the vacancy costs less by as much.", "Only the neutral defect was calculated, though in a crystal with a gap a charged one may cost less."], "caution": "The crystal's structure or ground state is in some doubt; see the notes after the results.", "structure": {"cell": {"a": 5.085, "c": 10.043}, "sites": [["Si", "8d", 0.188, 0.25, 0.125], ["B", "4a", 0, 0, 0], ["As", "4b", 0, 0, 0.5]], "relaxed_in": "r²SCAN", "starting_structure": "a calculated one from the Alexandria database"}, "values": {"formation_energy_with_its_atom_put_in_its_element_eV": 3.19, "the_same_with_no_atom_moved_eV": 3.87, "element_as": "α-rhombohedral B (space group R-3m)", "change_of_net_moment_muB": 0.8}, "ground_state": {"method": "r²SCAN", "program": "dft", "energy_above_hull_meV_per_atom": 20, "magnetic_order": "none"}, "notes_on_the_results": {"notes": ["Relaxing moves the nearest atoms: 4 Si by between 1.49 Å inwards and 0.14 Å outwards. The distances that shorten by 0.4 Å or more, to under 3.6 Å, are 1 Si–Si from 3.18 to 2.35 Å and 2 Si–Si from 3.37 to 2.37 Å.", "The crystal's gap in r²SCAN is 0.27 eV, and the vacancy leaves 1.0 electrons in it, about 0.1 eV above the valence band (from −0.1 to 0.6 eV in this cell).", "A learned potential (PET-OMat) gave DFT its first guess. It also pushed the atoms around this vacancy to look for other minima, and the lowest that it reached in that way led DFT to the form that counts. Such a search can miss a still lower one. Also relaxed: the same site from its first guess, 0.17 eV higher (its largest move is Si's 0.27 Å, its shortest new contact is Si–Si at 2.72 Å and its highest filled level lies about 0.3 eV above the valence band).", "The remaining notes are on the crystal's structure and ground state.", "In r²SCAN, a gap as narrow as this crystal's is often half the real one, or less."]}, "run_times": {"this_property": ["The learned potential PET-OMat, relaxations of a supercell with a vacancy (63 atoms, 1 defect position): 43 s on 16 vCPUs (AMD EPYC).", "r²SCAN relaxation in a fixed cell, 5 runs (16 k-points): from 28 s (63 atoms, 7 steps) to 2.2 min (63 atoms, spin-polarised, 7 steps) on 16 vCPUs (AMD EPYC), summing to 4.8 min.", "r²SCAN single point, 6 runs (63 atoms, spin-polarised): from 21 s (16 k-points) to 2.2 min (36 k-points) on 16 vCPUs (AMD EPYC), summing to 6.5 min.", "r²SCAN single point (8 atoms, 128 k-points): 6 s on 4 vCPUs (AMD EPYC).", "Together these used 3.2 vCPU-hours.", "Its runs, timed or not, include those on the perfect crystal, but not any shared ones behind its element's energy."]}}